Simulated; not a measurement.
{"formula": "NaCr3O8", "space_group": "C2/m", "property": "Bader charges", "method": {"name": "r²SCAN+U (U = 1 eV on Cr), with Bader's analysis of the density", "program": "our DFT code", "known_error": "In our tests on over 100 crystals, our DFT code's and VASP's mean charges of an element differed by 0.01 e in the median, and by about 0.3 e at most, in perchlorates, where our DFT code's match a calculation with all the electrons."}, "notes": ["Sites are numbered by element in the order of the structure's list, and are given only where an element's atoms differ by 0.05 e or more.", "A Bader charge is not an oxidation state: in a salt it's usually smaller, and in an alloy it also counts how the atoms share the space.", "Our own script averages the atoms' charges, and gives any maximum of the density on a bond between two like atoms of a non-metal or metalloid to those atoms.", "The remaining notes are on the crystal's structure and ground state.", "In our tests on oxides, the gap in r²SCAN with a U missed measured ones by 0.5 eV on average, and was about as often too wide as too narrow.", "r²SCAN+U can choose the wrong magnetic order, or give one to a crystal that really has none."], "values": {"mean_charges_e": {"Na": 0.91, "Cr": 2.14, "O": -0.92}, "charges_of_unlike_sites_e": {"Cr1": 1.99, "Cr2": 2.21, "O1": -0.9, "O2": -0.77, "O3": -1.0}, "mean_basin_volumes_Å3": {"Na": 8.7, "Cr": 7.3, "O": 15.7}}, "structure": {"cell": {"a": 8.458, "b": 5.468, "c": 6.801, "beta": 89.5}, "sites": [["Na", "2a", 0, 0, 0], ["Cr", "2c", 0, 0, 0.5], ["Cr", "4i", 0.3608, 0, 0.274], ["O", "4i", 0.2263, 0, 0.4481], ["O", "4i", 0.2811, 0, 0.0637], ["O", "8j", 0.0274, 0.2478, 0.7061]], "relaxed_in": "r²SCAN+U (U = 1 eV on Cr)", "starting_structure": "a calculated one from the Materials Project"}, "ground_state": {"method": "r²SCAN+U", "program": "our DFT code", "energy_above_hull_meV_per_atom": 0, "magnetic_order": "antiferromagnetic"}, "run_times": {"this_property": ["Our DFT code, r²SCAN+U single point with Bader charges (24 atoms, 144 k-points, spin-polarised): 42 s on 16 vCPUs (AMD EPYC)."]}}